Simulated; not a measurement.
{"formula": "Sr2ZnP2", "space_group": "Cmc2_1", "property": "electronic permittivity and Born charges", "method": {"name": "HSE06 perturbation theory, with the ions held, on the structure from r²SCAN+rVV10", "program": "dft", "known_error": "In our tests of HSE06 on 19 crystals without moments, the electronic permittivity was typically 2% from the measured one, and at worst 35% too low."}, "notes": ["The indices and the reflectance, at normal incidence, hold well below the gap and above the vibrations, and the polarisability is by Clausius and Mossotti's relation. A single permittivity is a mean over directions, and the single index and the reflectance follow from the mean electronic permittivity. The principal indices are listed lowest first, and the birefringence is their spread.", "Tensors have x along a and y in the plane of a and b, and a Born tensor is that of the atom at its site's listed position, with a row for each direction of the field. An element's sites are numbered in the structure's order.", "The structure's stability wasn't tested in HSE06.", "The remaining notes are on the crystal's structure and ground state.", "The gap in r²SCAN+rVV10 is typically 20 to 30% too narrow, by our tests."], "caution": "Some of these results are doubtful; see the notes after them.", "values": {"electronic_permittivity": 7.85, "refractive_index": 2.8, "principal_refractive_indices": [2.758, 2.824, 2.825], "birefringence": 0.067, "reflectance_below_the_gap": 0.225, "electronic_polarisability_Å3_per_formula_unit": 20.7, "electronic_permittivity_tensor": [[7.97, 0, 0], [0, 7.61, 0], [0, 0, 7.98]], "born_charges_e": [{"site": "Sr1", "mean": 2.03, "tensor": [[2.21, 0, 0], [0, 1.41, -0.07], [0, -0.12, 2.48]]}, {"site": "Sr2", "mean": 2.42, "tensor": [[2.19, 0, 0], [0, 3.15, -0.62], [0, -0.6, 1.9]]}, {"site": "Zn", "mean": 1.79, "tensor": [[2.08, 0, 0], [0, 1.46, -0.09], [0, 0.31, 1.83]]}, {"site": "P1", "mean": -3.09, "tensor": [[-3.45, 0, 0], [0, -3.08, -0.23], [0, -0.02, -2.74]]}, {"site": "P2", "mean": -3.15, "tensor": [[-3.04, 0, 0], [0, -2.94, 0.53], [0, 0.22, -3.46]]}]}, "structure": {"cell": {"a": 4.197, "b": 16.093, "c": 7.395}, "sites": [["Sr", "4a", 0, 0.0348, 0], ["Sr", "4a", 0, 0.2064, 0.3281], ["Zn", "4a", 0, 0.4054, 0.1412], ["P", "4a", 0, 0.165, 0.7215], ["P", "4a", 0, 0.4385, 0.7982]], "relaxed_in": "r²SCAN+rVV10", "starting_structure": "a calculated one from the Alexandria database"}, "ground_state": {"method": "r²SCAN+rVV10", "program": "dft", "energy_above_hull_meV_per_atom": 0, "magnetic_order": "none"}, "notes_on_the_results": {"notes": ["Those differ slightly, which adds to the error of any difference between the runs, and can by itself fail a check.", "The field's k-mesh was a little too coarse. So HSE06's response is corrected by two thirds of the change that r²SCAN shows from that mesh to a converged one, since HSE06's electronic permittivity changed by about that share in our tests. Uncorrected, the mean electronic permittivity is 7.66.", "Where the gap without exact exchange is narrow or closed, as it is here, HSE06's electronic permittivity can be far off."]}, "run_times": {"this_property": ["HSE06 single point (10 atoms, 40 k-points): 19 s on 16 vCPUs (AMD EPYC).", "HSE06 DFPT permittivity and Born charges with their ground state (10 atoms, 40 k-points): 14 min on 32 vCPUs (AMD EPYC).", "r²SCAN DFPT permittivity and Born charges with their ground state (10 atoms, 40 k-points): 55 s on 16 vCPUs (AMD EPYC).", "r²SCAN DFPT permittivity and Born charges with their ground state (10 atoms, 120 k-points, 540-point k-mesh for the density and further k-points of its own for the field's response): 64 s on 16 vCPUs (AMD EPYC).", "Together these used 8.1 vCPU-hours."]}}